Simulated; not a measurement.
{"step": "Hf(CH3O)(MeCp)(CH3)* → Hf(CH3O)(MeCp)* + CH3*", "abbreviations": {"MeCp": "methylcyclopentadienyl, C6H7"}, "face": "HfN(100)", "about": "Part of a network of reactions for the thermal atomic layer deposition of HfN on itself. The slab was cut from the crystal at rev-vdW-DF2's lattice (a = 4.529 Å), and is 6.9 Å thick, with its lowest 50% of atoms held and Hf and N outermost. In rev-vdW-DF2 it had the lowest surface energy of 6 endings with the film's own formula, of 6 low-index faces that aren't polar, each in its smallest cell. In rev-vdW-DF2's tests of this slab with Cl, CO and an adatom, a finer k-mesh than the energies' moved an energy of adsorption by up to 0.02 eV (1.1%), a wider cell (where the site was the same) by 0.01 eV (0.6%), and more held layers by 0.07 eV (3.0%), where the percentages are of those energies' mean size. Its low work function can bring the program's warning of density in the vacuum, but 7.5 Å more vacuum moved the energies of NH₃, NH₂ and Br by at most 0.001 eV (0.1% of their binding). Vibrations are taken on a rigid slab, so by the reduced mass the stretch of a bond to one of its N, other than H's, can be a quarter or more too low.", "method": "Plane-wave PAW DFT in our DFT code. rev-vdW-DF2 made the structures and vibrations, from starts that learned potentials proposed, and r²SCAN+rVV10, optB88-vdW and RPBE are single points on those structures. optB88-vdW is close kin to rev-vdW-DF2, so their agreement shows little, and RPBE has no dispersion, so it binds large fragments too weakly. A star marks what is adsorbed. Each fragment is alone in its cell on a clean face, where a film that grows is crowded and rough. Energies are electronic, with no zero-point energy unless they say so. The slab is Hf60N60, with its lowest 60 atoms held, in a cell of 1.54 nm² by 27.5 Å, with a dipole correction. Its k-mesh is 2×2 shifted for structures and 3×3 shifted for energies, which are extrapolated from a Gaussian smearing of 0.2 eV. Each energy had a search for lower electronic states. rev-vdW-DF2's also tested for a magnet, and the other methods have spin only where it found one. Wavenumbers are with the slab held still, so by the reduced mass the stretch of a bond to one of its atoms is too low, by up to about half where that atom is much the lighter. Reactants and products are each at their lowest found, and apart, from runs that aren't among those timed here. Atoms count as bonded within 1.22 times the sum of their covalent radii plus 0.1 Å, and hollows of different stacking aren't told apart.", "search": "The learned potential PET-MAD began 18 scans and 40 guesses with the bonds half made, and refined the lowest, which it also tried at 24 other places. Another learned potential climbed from 32 copies of the lowest tops. DFT tried 2 of the lowest paths, and a lower one may exist. Moves between sites and conformers are taken to be faster than the step. One calculator jumped between all these structures, which is the likely cause of any warning on its trajectory's energy.", "known_errors": ["Against 15 barriers of small molecules on Ru, Rh, Ir and NiAl, derived from measurements (three are those of functionals that match molecular beams, one of them RPBE), the mean absolute error was 0.41 eV (46% of the mean size) in rev-vdW-DF2, 0.50 (55%) in r²SCAN+rVV10, 0.35 (39%) in optB88-vdW and 0.16 (18%) in RPBE. On average rev-vdW-DF2 put the 7 from the gas 0.56 eV (77%) too low, the 5 splittings on the surface 0.29 eV (31%) too low and the 3 recombinations 0.28 eV (22%) too high. In rev-vdW-DF2, 29 differences between them of over 0.2 eV (0.87 on average) were 58% off, and 86% had the right sign. So rev-vdW-DF2 missed our pass mark (0.2 eV and 25%, with differences under 50% off and 85% right in sign). RPBE met it. Trends between faces are barely tested. No measured case had a halogen, a precursor or a large ligand, or was on Mo or a silicide.", "In all 26 whole reactions that were checked against tabulated enthalpies (of metal halides, carbonyls and RuO₄), all four methods put the way from the gaseous precursor to the film too far uphill, by a mean 1.6 to 1.9 eV a molecule (47% to 57% of the mean size). Their spread doesn't show this error, and how it's shared among the steps is unknown.", "A random 162 steps were searched again on PET-MAD alone, about three times as hard and from another seed. In rev-vdW-DF2 its top was over 0.1 eV lower (about 14% of a typical barrier) in 24, and that much higher in 11. Only 10 of the lower ones were converged saddles that lead to the products, and those were at most 0.5 eV lower.", "As a test of the program alone, VASP made r²SCAN+rVV10 single points on the same structures for 1099 steps of smaller fragments without spin. Its barriers differed from our DFT code's by a mean 0.004 eV (0.6% of their mean size), and by at most 0.03."], "outcome": "The top is a saddle that was converged on DFT's forces, with a negative curvature along its mode. DFT relaxations from its two sides gave the structures before and after it. Those could stop at 0.05 eV/Å, so either may be a shelf and no true minimum.", "top_above_the_reactants_eV": {"rev-vdW-DF2": 0.7, "r²SCAN+rVV10": 0.67, "optB88-vdW": 0.64, "RPBE": 0.58, "range": "0.12 eV, 19% of their mean size (0.06 eV without RPBE)"}, "reaction_energy_eV": {"rev-vdW-DF2": 0.23, "r²SCAN+rVV10": 0.13, "optB88-vdW": 0.13, "RPBE": -0.04, "range": "0.27 eV, 204% of their mean size (0.10 eV without RPBE)", "signs": "differ, but only by RPBE's"}, "rates": {"about": "By transition-state theory, at kT/h over the highest in free energy of the top and the two sides, with no tunnelling, diffusion or count of equivalent paths. Where two fragments meet, a constant is per site, and is to be multiplied by both coverages. The adsorbate's atoms vibrate harmonically on a rigid slab, with imaginary modes and those under 50 cm⁻¹ raised to that, which understates the entropy of what is loosely bound.", "°C": [200, 300, 400], "forward": {"rev-vdW-DF2_zero_point_change_to_the_top_eV": -0.03, "rev-vdW-DF2_prefactor_over_the_top_at_300_°C_per_s": "3.3e+12", "log10_rate_constant_per_s": {"rev-vdW-DF2": [5.4, 6.6, 7.5], "r²SCAN+rVV10": [5.6, 6.9, 7.7], "optB88-vdW": [5.9, 7.1, 7.9], "RPBE": [6.6, 7.7, 8.4], "range": [1.2, 1.1, 0.9], "range_without_RPBE": [0.5, 0.5, 0.4]}}, "backward": {"rev-vdW-DF2_zero_point_change_to_the_top_eV": 0.0, "rev-vdW-DF2_prefactor_over_the_top_at_300_°C_per_s": "3.5e+11", "log10_rate_constant_per_s": {"rev-vdW-DF2": [6.5, 7.4, 8.0], "r²SCAN+rVV10": [5.9, 6.8, 7.5], "optB88-vdW": [6.1, 7.1, 7.7], "RPBE": [5.0, 6.1, 6.9], "range": [1.5, 1.3, 1.1], "range_without_RPBE": [0.6, 0.6, 0.5]}}}, "in_rev-vdW-DF2": {"apart": {"Hf(CH3O)(MeCp)(CH3)*": "Hf to 4 Hf and 1 N; C to 1 Hf; H to 1 Hf; O to 1 Hf", "Hf(CH3O)(MeCp)*": "Hf to 4 Hf and 1 N; O to 1 Hf", "CH3*": "C to 1 Hf"}, "along_the_path": {"before": {"eV_against_the_top_on_the_structures_mesh": -0.65, "parting_Hf1–C2_Å": 2.33, "bonded": "Hf to 4 Hf and 1 N; C to 1 Hf; H to 1 Hf; O to 1 Hf"}, "top": {"eV_against_the_top_on_the_structures_mesh": 0.0, "parting_Hf1–C2_Å": 3.41, "bonded": "Hf to 4 Hf and 1 N; C to 1 Hf (×2); O to 1 Hf"}, "after": {"eV_against_the_top_on_the_structures_mesh": -0.01, "parting_Hf1–C2_Å": 3.68, "bonded": "Hf to 4 Hf and 1 N; C to 2 Hf; H to 1 Hf; C to 1 Hf; O to 1 Hf"}}, "at_the_top": {"bonds_to_the_slab_Å": {"Hf1–N(s)": [2.13], "Hf1–Hf(s)": [3.06, 3.13, 3.14, 3.22], "C2–Hf(s)": [2.38], "C13–Hf(s)": [2.78], "O23–Hf(s)": [2.19]}, "own_bonds_Å": {"Hf1–C10": 2.54, "C6–C10": 1.5, "Hf1–C11": 2.46, "C10–C11": 1.42, "Hf1–C13": 2.44, "C11–C13": 1.44, "Hf1–C15": 2.49, "C13–C15": 1.44, "Hf1–C17": 2.53, "C10–C17": 1.43, "C15–C17": 1.42, "Hf1–O23": 2.09, "C19–O23": 1.42}, "bader_charge_e": -0.73, "bader_charges_e": {"Hf1": 1.39, "C2": -0.42, "C6": 0.04, "C10": -0.12, "C11": -0.17, "C13": -0.3, "C15": -0.15, "C17": -0.16, "C19": 0.52, "O23": -1.24}, "work_function_eV": {"clean": 2.87, "with_it": 2.86}, "d_band_centre_of_the_bonded_atoms_when_clean_eV": 1.44, "largest_move_of_a_slab_atom_Å": 0.25, "wavenumbers_cm-1": "26 43 60 72 83 91 96 109 123 132 147 168 171 207 258 270 278 314 326 346 371 393 539 582 594 596 622 727 752 791 809 863 909 958 995 1010 1014 1034 1052 1128 1148 1176 1201 1214 1331 1335 1340 1365 1372 1389 1419 1429 1430 1438 1450 1468 2549 2882 2893 2931 2941 2949 2964 2965 2983 3015 3114 3129 3148", "structure_Å": "Hf1 0.00 0.00 2.10; C2 -2.42 2.39 2.20; H3 -2.84 3.45 2.13; H4 -1.53 2.52 2.84; H5 -3.20 1.89 2.80; C6 -1.23 0.64 5.42; H7 -1.87 1.43 5.00; H8 -1.75 0.23 6.30; H9 -0.30 1.10 5.78; C10 -0.95 -0.44 4.42; C11 -1.85 -0.92 3.43; H12 -2.87 -0.57 3.27; C13 -1.22 -2.01 2.73; H14 -1.76 -2.78 2.14; C15 0.09 -2.18 3.29; H16 0.81 -2.94 3.01; C17 0.25 -1.21 4.31; H18 1.14 -1.06 4.91; C19 1.62 2.63 3.16; H20 2.72 2.55 3.08; H21 1.31 2.29 4.16; H22 1.33 3.69 3.04; O23 0.99 1.84 2.16; Hf(s) -2.15 1.32 0.10; Hf(s) -1.31 -1.87 -0.04; Hf(s) 1.88 -1.13 -0.03; Hf(s) 1.06 2.06 -0.02; N(s) -0.13 0.13 -0.02"}}, "notes": ["Whatever has over nine atoms other than H is in a wider cell than the rest. Each energy is taken against its own cell's clean slab."], "doubts": ["Some of these results are doubtful; see the notes after them."], "notes_on_the_results": {"doubts": ["On a rigid slab the saddle has no imaginary mode, so its lowest one is left out of the rates."]}, "run_times": ["a search for a fragment's poses with the learned potential PET-MAD (143 atoms): 965 s on 16 vCPUs (AMD EPYC).", "a search for a step's saddles with the learned potential PET-MAD (143 atoms): 2,736 s on 16 vCPUs (AMD EPYC).", "rev-vdW-DF2 search for a saddle and its ends in our DFT code, with the learned potential PET-MAD choosing the steps, 2 runs (143 atoms): 3,241 to 22,529 s each on 16 vCPUs (Intel Xeon).", "rev-vdW-DF2 relaxation of a slab in our DFT code (120 atoms): 125 s on 16 vCPUs (AMD EPYC).", "a run of our DFT code that needed more memory, 2 runs (120 to 143 atoms): 281 to 345 s each on 16 vCPUs (AMD EPYC, Intel Xeon).", "rev-vdW-DF2 single point on a slab in our DFT code, with a search for lower electronic states, 2 runs (120 to 143 atoms): 1,102 to 2,190 s each on 32 vCPUs (Intel Xeon).", "r²SCAN+rVV10 single point on a slab in our DFT code, with a search for lower electronic states, 2 runs (120 to 143 atoms): 715 to 994 s each on 16 vCPUs (AMD EPYC, Intel Xeon).", "optB88-vdW single point on a slab in our DFT code, with a search for lower electronic states, 2 runs (120 to 143 atoms): 278 to 323 s each on 16 vCPUs (AMD EPYC, Intel Xeon).", "RPBE single point on a slab in our DFT code, with a search for lower electronic states, 2 runs (120 to 143 atoms): 226 to 470 s each on 16 vCPUs (Intel Xeon).", "rev-vdW-DF2 single point on a slab in our DFT code, with a search for lower electronic states (120 atoms): 122 s on 16 vCPUs (AMD EPYC).", "searches for saddles and their ends with a learned potential, and not DFT (143 atoms): 29 s on one shared H100.", "rev-vdW-DF2 force constants of an adsorbate by finite differences in our DFT code, 4 runs (143 atoms): 1,389 to 5,946 s each on 16 vCPUs (AMD EPYC, Intel Xeon)."]}